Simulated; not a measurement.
{"formula": "RbBaTaO4", "space_group": "P2_1/m", "property": "electric field gradients and quadrupole couplings", "method": {"name": "r²SCAN+rVV10", "program": "dft", "known_error": "In our tests on 74 crystals, 83 quadrupole couplings of various elements lay typically 10% from the measured ones, and within 25% four times in five, though small ones can be far off."}, "notes": ["The gradients are for atoms at rest. Vzz is the tensor's principal value of largest size. A coupling is the size of eQVzz/h, for the isotope's tabulated quadrupole moment Q (Stone, IAEA, INDC(NDS)-0833, 2021). A site's number counts its element's sites in the structure's order.", "Spin–orbit coupling is left out, which can move the gradients at and beside Ta. In our tests it moved some heavy elements' by next to nothing, and Bi's in Bi₂Se₃ by over half.", "The remaining notes are on the crystal's structure and ground state.", "In a wide-gap oxide of Ti, V, Nb, Ta, Mo or W, the gap in r²SCAN+rVV10 is typically 0 to 15% below the measured edge of absorption, by our tests."], "values": {"sites": {"Rb": {"Vzz_1e21_V_per_m2": -8.36, "asymmetry": 0.16, "Vzz_axis": "towards a neighbouring O", "isotope": "87Rb", "quadrupole_coupling_size_MHz": 27.0, "highest_NQR_line_MHz": 13.5}, "Ba": {"Vzz_1e21_V_per_m2": -8.91, "asymmetry": 0.57, "isotope": "137Ba", "quadrupole_coupling_size_MHz": 50.8, "highest_NQR_line_MHz": 26.7}, "Ta": {"Vzz_1e21_V_per_m2": -16.8, "asymmetry": 0.44, "isotope": "181Ta", "quadrupole_coupling_size_MHz": 1290, "highest_NQR_line_MHz": 271}, "O1": {"Vzz_1e21_V_per_m2": -1.65, "asymmetry": 0.11, "isotope": "17O", "quadrupole_coupling_size_MHz": 1.02, "highest_NQR_line_MHz": 0.306}, "O2": {"Vzz_1e21_V_per_m2": -1.29, "asymmetry": 0.28, "isotope": "17O", "quadrupole_coupling_size_MHz": 0.799, "highest_NQR_line_MHz": 0.236}, "O3": {"Vzz_1e21_V_per_m2": -0.94, "asymmetry": 0.38, "isotope": "17O", "quadrupole_coupling_size_MHz": 0.582, "highest_NQR_line_MHz": 0.17}}}, "structure": {"cell": {"a": 6.918, "b": 6.257, "c": 8.109, "beta": 90.04}, "sites": [["Rb", "2e", 0.1098, 0.25, 0.3652], ["Ba", "2e", 0.3108, 0.25, 0.9109], ["Ta", "2e", 0.812, 0.25, 0.8576], ["O", "2e", 0.9336, 0.25, 0.059], ["O", "2e", 1.0053, 0.25, 0.6984], ["O", "4f", 0.3542, 0.5178, 0.1566]], "relaxed_in": "r²SCAN+rVV10", "starting_structure": "a calculated one from the Alexandria database"}, "ground_state": {"method": "r²SCAN+rVV10", "program": "dft", "energy_above_hull_meV_per_atom": 145, "magnetic_order": "none"}, "run_times": {"this_property": ["r²SCAN+rVV10 single point with electric field gradients (14 atoms, 120 k-points): 28 s on 16 vCPUs (Intel Xeon)."]}}